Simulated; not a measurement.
{"formula": "Mg2SiTe4", "space_group": "I-42m", "property": "band gap", "method": {"name": "HSE06, without phonons or spin–orbit coupling, but for the values that name the coupling", "program": "dft", "known_error": "In our tests on 150 semiconductors to which it gave 1 to 4 eV, HSE06 missed the measured gap by 0.3 eV on average, and was up to about 1 eV too narrow in ionic ones."}, "notes": ["HSE06's band edges were sought on its k-mesh, at points where the ground state's bands lie at or near their edges, and where its own levels pointed to a narrower gap. So a place that symmetry doesn't fix is usually taken from those bands, and is only rough.", "The change that spin–orbit coupling makes to the gap is from HSE06 made self-consistent with it.", "In our tests on 16 gaps under 4 eV, HSE06 with the coupling was 0.2 eV narrower than measured on average, and it can be 1 eV narrower in an ionic crystal.", "Coordinates of k are in the reciprocal axes of the conventional cell."], "caution": "The crystal's structure or ground state is in some doubt; see the notes after the results.", "values": {"band_gap_eV": 2.29, "gap_type": "indirect", "valence_top_at": "near k = (0.52, 0, 0)", "conduction_bottom_at": "zone-boundary point k = (0, 0, 1)", "least_direct_gap_eV": 2.69, "least_direct_gap_at": "zone-boundary point k = (0.5, 0.5, 0)", "band_gap_with_spin_orbit_eV": 2.16, "least_direct_gap_with_spin_orbit_eV": 2.64}, "structure": {"cell": {"a": 6.586, "c": 10.943}, "sites": [["Mg", "4d", 0, 0.5, 0.25], ["Si", "2a", 0, 0, 0], ["Te", "8i", 0.2377, 0.2377, 0.1096]], "relaxed_in": "r²SCAN+rVV10", "starting_structure": "a calculated one from the Alexandria database"}, "ground_state": {"method": "r²SCAN+rVV10", "program": "dft", "energy_above_hull_meV_per_atom": 42, "band_gap_eV": 1.82, "band_gap_with_spin_orbit_eV": 1.74, "magnetic_order": "none"}, "notes_on_the_results": {"notes": ["The remaining notes are on the crystal's structure and ground state.", "Another structure of this formula, one built by analogy with a form of Mg₂SiSe₄, in space group Pnma, lies 32 meV per atom below the crystal."]}, "run_times": {"this_property": ["HSE06 single point with band energies, 2 runs (7 atoms): 9 s (16 k-points, bands at 1 k-point) and 33 s (75 k-points, bands at 8 k-points) on 16 vCPUs (Intel Xeon).", "HSE06+SOC single point with band energies (7 atoms, 16 k-points, bands at 1 k-point): 96 s on 16 vCPUs (Intel Xeon).", "Together these used 37 vCPU-minutes."]}}